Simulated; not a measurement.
{"formula": "MnSc2CrO6", "space_group": "P2_1/c", "property": "electric field gradients and quadrupole couplings", "method": {"name": "r²SCAN+U (U = 1.7 eV on Mn and 1 eV on Cr)", "program": "dft", "known_error": "In our tests on 74 crystals, none a known magnet or with a U, 83 quadrupole couplings lay typically 10% from the measured ones, but small ones can be far off, and in four salts with nearly degenerate d orbitals Fe's Mössbauer splittings were mostly 1.6 to 3 times too large."}, "notes": ["The gradients are for atoms at rest. Vzz is the tensor's principal value of largest size. A coupling is the size of eQVzz/h, for the isotope's tabulated quadrupole moment Q (Stone, IAEA, INDC(NDS)-0833, 2021). A site's number counts its element's sites in the structure's order.", "The gradients are those of the magnetic state, whose order, uneven filling of the orbitals or slight distortion can give a site a gradient or an asymmetry that the structure's symmetry forbids. Where it makes a site's atoms differ, the largest is given. An NQR line leaves out the hyperfine field of that order, which would split it.", "The remaining notes are on the crystal's structure and ground state.", "In our tests on oxides, the gap in r²SCAN with a U missed measured ones by 0.5 eV on average, and was about as often too wide as too narrow.", "r²SCAN+U can choose the wrong magnetic order, or give one to a crystal that really has none."], "caution": "The crystal's structure or ground state is in some doubt; see the notes after the results.", "values": {"sites": {"Cr": {"Vzz_1e21_V_per_m2": 1.89, "asymmetry": 0.7, "isotope": "53Cr", "quadrupole_coupling_size_MHz": 6.86, "highest_NQR_line_MHz": 3.7}, "Mn": {"Vzz_1e21_V_per_m2": 1.32, "asymmetry": 0.35, "isotope": "55Mn", "quadrupole_coupling_size_MHz": 10.5, "highest_NQR_line_MHz": 3.09}, "Sc": {"Vzz_1e21_V_per_m2": 5.18, "asymmetry": 0.63, "Vzz_axis": "at 86° to its shortest bond (to O)", "isotope": "45Sc", "quadrupole_coupling_size_MHz": 27.5, "highest_NQR_line_MHz": 5.65}, "O1": {"Vzz_1e21_V_per_m2": 4.63, "asymmetry": 0.04, "isotope": "17O", "quadrupole_coupling_size_MHz": 2.87, "highest_NQR_line_MHz": 0.86}, "O2": {"Vzz_1e21_V_per_m2": 4.55, "asymmetry": 0.16, "isotope": "17O", "quadrupole_coupling_size_MHz": 2.82, "highest_NQR_line_MHz": 0.841}, "O3": {"Vzz_1e21_V_per_m2": 4.05, "asymmetry": 0.57, "isotope": "17O", "quadrupole_coupling_size_MHz": 2.5, "highest_NQR_line_MHz": 0.712}}}, "structure": {"cell": {"a": 4.953, "b": 5.276, "c": 9.461, "beta": 123.51}, "sites": [["Cr", "2a", 0, 0, 0], ["Mn", "2d", 0.5, 0, 0.5], ["Sc", "4e", 0.226, 0.068, 0.7566], ["O", "4e", 0.1123, 0.1982, 0.4147], ["O", "4e", 0.24, 0.7015, 0.4295], ["O", "4e", 0.382, 0.0728, 0.2322]], "relaxed_in": "r²SCAN+U (U = 1.7 eV on Mn and 1 eV on Cr)", "starting_structure": "a guess, made by putting other elements into a known structure and scaling its cell"}, "ground_state": {"method": "r²SCAN+U", "program": "dft", "energy_above_hull_meV_per_atom": 39, "magnetic_order": "antiferromagnetic"}, "notes_on_the_results": {"notes": ["The remaining notes are on the crystal's structure and ground state.", "The electrons with a U may settle in several states, and this is the lowest that a search found in this cell."]}, "run_times": {"this_property": ["r²SCAN+U single point with electric field gradients (20 atoms, 192 k-points, spin-polarised): 80 s on 16 vCPUs (AMD EPYC)."]}}